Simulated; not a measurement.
{"formula": "ScCr2Ga4", "space_group": "I4/mmm", "property": "magnetic ground state among collinear orders", "method": {"name": "r²SCAN", "program": "dft", "known_error": "On metals of V to Ni other than oxides and halides in our tests, it told rightly whether a magnet has a net moment or is an antiferromagnet in 82 of 96, made strong magnets' net moments 14% too large on average, and gave moments to 13 of 22 that have no magnetic order. Its competing phases and elements may have used any of our builds. Put on one zero, their energies agreed within 0.13 meV per atom in nine of ten, but about one magnetic run in fifty ended in another state."}, "notes": ["The moments are spins alone, and a site's is that within a sphere whose radius is about 0.4 of its atom's shortest bond.", "r²SCAN puts the magnetic metals Cr, Fe and Co too low in energy beside many of their compounds, so one that has been made can seem unstable, most of all where that element is among its competing phases.", "Plain r²SCAN's moments in the antiferromagnetic metals that we tested were about right where the measured ones are large, but 1 to 2 μB too high where those are about 2 μB or less. Plain r²SCAN also gives moments, small or large, to many metals that have no magnetic order."], "caution": "Some of these results are doubtful; see the notes after them.", "structure": {"cell": {"a": 6.565, "c": 5.139}, "sites": [["Sc", "2a", 0, 0, 0], ["Cr", "4d", 0, 0.5, 0.25], ["Ga", "8h", 0.3021, 0.3021, 0]], "relaxed_in": "r²SCAN", "starting_structure": "a calculated one from the Alexandria database"}, "values": {"magnetic_order": "antiferromagnetic", "kind_of_order_is_decided_in_this_method": true, "net_moment_μB_per_formula_unit": 0.0, "site_moments_μB": {"Cr": [3.01, -3.01]}, "list_of_orders": [{"order": "the ground state's order (spins opposed in all of the Cr–Cr pairs at 2.57 Å and none at 4.64 Å)", "energy_meV_per_magnetic_atom": -302}, {"order": "spins opposed in all of the Cr–Cr pairs at 2.57 Å and all at 4.64 Å", "energy_meV_per_magnetic_atom": -210}, {"order": "spins opposed in half of the Cr–Cr pairs at 2.57 Å and half at 4.64 Å", "energy_meV_per_magnetic_atom": -95}, {"order": "spins opposed in none of the Cr–Cr pairs at 2.57 Å and all at 4.64 Å", "energy_meV_per_magnetic_atom": -36}, {"order": "parallel spins", "energy_meV_per_magnetic_atom": 0}]}, "ground_state": {"method": "r²SCAN", "program": "dft", "energy_above_hull_meV_per_atom": 29}, "notes_on_the_results": {"notes": ["By their coarse meshes of k-points, the list's energies can be several meV off.", "Spins are opposed in all of the Cr–Cr pairs at 2.57 Å. The spins form alternating (001) layers, 2.6 Å apart.", "This is the lowest state found from 25 collinear starts. The list's distances and energies, per Cr, are from rougher runs with fewer k-points, on one structure close to the final one. With the two compared states relaxed and with the full k-points, this state lies 169 meV per Cr below parallel spins. The list leaves out further states, from +28 up."]}}